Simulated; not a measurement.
{"material": "amorphous SiO₂/largely crystalline HfO₂ with an oxide layer of Th", "family": "dipole layers between amorphous silica and largely crystalline hafnia", "design": {"dopant": "Th", "codopant": null, "share": 50}, "added_cations_1e14_per_cm2": {"Th": 7.26}, "method": "Learned potentials made this structure. NEP89 quenched the two films, and PET-MAD relaxed them, and then, with every mass set to 25 u, melted the middle of the stack at 5000 K, held it at 3200 K for 4.5 ps, cooled it to 1400 K in 9 ps and then to 100 K, and relaxed it. r²SCAN at 500 eV (PAW, Γ point, dipole correction) then relaxed it for up to 12 steps, towards 0.12 eV/Å. Atoms tagged 0 stayed where the potentials put them, and those tagged 2 moved as one body. The undoped stacks' and crystalline oxides' values were calculated beforehand in the DFT code, with the same PAW files. A threshold shift is the vacuum step of a blank, which is the same stack with a layer of HfO₂, less this stack's.", "check_against_measurements": "This method missed its check: for six elements, differences between mean shifts were 0.32 V off, where 0.25 was allowed and predicting no change gives 0.44. That supports a large change's direction, and not its size. The other quantities are unchecked. No measured shift was compared for Th.", "limits": "There is no silicon channel, gate metal or fixed charge, and the layer was put at the interface by hand. The potentials have no explicit long-range electrostatics. PET-MAD's energies favour large dipoles more than r²SCAN's do, so it probably exaggerates differences between layers. The slab's free faces can set its gap. The melt's height is fixed by an assumed volume for each oxide, which the added thickness mostly repeats.", "note": "This is one small glass. Its step scatters from glass to glass by 0.6 to 1.2 V, depending on the layer, so only the mean of many is a prediction. A state's shares are as the DFT code divides it among the atoms, and another division would give other shares.", "zero_of_the_shifts": "The blank only adds HfO₂ to HfO₂, which should shift nothing, yet its vacuum step lies 0.26 ± 0.05 V from that of the stack with no layer, for an unknown cause. So the zero of these shifts is unsure by about that much, and those from the blank were mostly more negative than the measured ones.", "threshold_shift_of_all_cells_V": {"mean": -0.469, "standard_error": 0.066, "cells": 127, "mean_from_the_stack_with_no_layer": -0.197}, "r2SCAN": {"vacuum_step_hafnia_less_silica_eV": -0.835, "slab_gap_eV": 4.24, "highest_filled_state_shares": {"O": 0.94, "Si": 0.01, "Hf": 0.02, "Th": 0.03}, "lowest_empty_state_shares": {"O": 0.39, "Si": 0.0, "Hf": 0.6, "Th": 0.0}, "threshold_shift_V": -0.583, "largest_force_left_eV_per_angstrom": 0.112, "dopants": {"Th": {"effective_coordination_number": 5.83, "oxygen_bond_angstrom": 2.339, "share_of_its_oxygens_on_Si": 0.49, "share_of_its_oxygens_on_Hf": 0.54}}, "Si_O_Si_bridges": 39, "oxygens_on_one_Si": 18, "O_O_bonds": 0}, "structure_from_the_learned_potentials": {"cell_angstrom": [10.5, 10.5, 30.0], "elements": "O O O O O O Si O O O O O Si Si O O Si O O Si O O Si Si O O O Si O Si Si O O O O O Si O O O Si O O Si Si Si O Si Si Si Si Si O O Si Si O O O O O Si O O Si O O O O O O O Hf O Hf Hf O Hf Hf Hf O Hf O O O O O O O Hf Hf O Hf Hf O O O O Hf O O O Hf O O O O Hf O O O O O Hf O O O Hf Hf Hf O Hf O O O Hf Hf O O O O O O O O O O Hf Hf O O O Hf O Th O Th Th O O Th O O Th O O O Th O O O Th O O O O O Th", "tags": "110111010000111101000011111101010110011010100010111110011111100110000001211121212222122121212111212211212112111221112111122221221122122221211122111111111111111111111111", "positions_angstrom": [[10.089, 6.311, 11.929], [1.542, 4.974, 17.318], [5.738, 10.232, 6.384], [6.727, 0.688, 11.314], [5.368, 0.976, 13.683], [4.905, 2.011, 10.104], [6.43, 6.566, 7.613], [9.778, 8.397, 13.545], [1.25, 0.537, 7.498], [0.655, 1.933, 5.377], [3.642, 8.702, 6.823], [6.142, 5.999, 9.134], [6.299, 7.886, 12.535], [5.056, 6.716, 10.111], [10.045, 1.381, 9.195], [7.882, 1.379, 13.562], [0.728, 7.141, 8.014], [2.263, 1.855, 9.542], [9.621, 7.134, 5.467], [8.644, 1.46, 8.352], [10.139, 5.967, 7.771], [3.02, 0.403, 5.705], [4.061, 0.207, 14.257], [7.192, 8.134, 17.328], [1.273, 9.823, 12.308], [5.626, 7.699, 17.15], [5.592, 7.893, 11.053], [5.589, 3.539, 15.858], [0.461, 9.756, 5.272], [2.794, 9.36, 11.939], [0.999, 1.764, 8.534], [3.929, 5.76, 10.831], [2.16, 6.698, 7.361], [1.252, 7.035, 9.589], [7.736, 7.249, 12.155], [4.944, 6.432, 6.898], [1.363, 0.512, 5.881], [7.551, 2.286, 9.279], [3.786, 9.44, 13.217], [7.773, 0.113, 8.126], [3.68, 1.019, 9.694], [8.379, 9.39, 5.955], [6.69, 9.34, 13.139], [7.14, 9.61, 7.012], [4.124, 10.233, 6.762], [3.674, 7.267, 7.533], [6.819, 3.301, 11.612], [10.28, 2.947, 6.362], [2.35, 6.477, 10.685], [6.715, 0.454, 12.928], [0.518, 9.494, 13.704], [9.084, 7.033, 12.967], [7.164, 3.202, 16.007], [0.056, 8.493, 7.418], [9.87, 8.713, 5.966], [6.512, 2.121, 10.542], [8.806, 5.909, 14.114], [1.719, 5.145, 11.413], [5.435, 6.909, 13.46], [2.967, 3.766, 15.084], [0.817, 7.671, 16.976], [9.252, 5.818, 6.415], [8.962, 2.128, 6.9], [2.638, 7.749, 11.664], [0.453, 5.044, 12.453], [9.746, 4.379, 5.771], [3.961, 7.389, 9.129], [6.796, 8.162, 7.676], [7.65, 5.815, 6.82], [4.055, 0.388, 8.256], [0.745, 3.134, 7.678], [3.368, 10.293, 10.737], [5.217, 6.712, 23.198], [1.449, 8.895, 14.866], [8.558, 0.385, 19.393], [8.77, 5.494, 19.385], [5.216, 2.828, 24.671], [7.123, 8.349, 20.688], [3.466, 4.124, 24.301], [1.899, 0.486, 19.267], [1.717, 2.829, 24.674], [6.968, 9.375, 24.299], [10.467, 0.345, 22.913], [6.966, 2.874, 22.717], [8.673, 6.923, 21.048], [5.219, 8.08, 24.669], [5.216, 0.02, 24.723], [4.774, 2.29, 16.535], [3.465, 2.873, 22.716], [2.945, 3.41, 17.076], [3.467, 9.375, 24.299], [1.782, 6.947, 21.041], [6.964, 4.124, 24.301], [10.424, 2.883, 20.626], [1.583, 9.429, 20.54], [8.826, 5.26, 17.29], [3.467, 0.346, 22.909], [7.424, 7.309, 18.84], [8.715, 6.71, 23.199], [10.47, 8.125, 22.713], [9.755, 9.253, 18.793], [8.577, 1.688, 21.038], [10.467, 9.372, 24.3], [1.901, 1.716, 21.073], [3.468, 5.597, 22.912], [1.572, 4.175, 20.587], [3.357, 1.897, 18.806], [1.716, 6.71, 23.197], [7.123, 1.91, 18.831], [5.218, 4.359, 20.722], [8.477, 7.822, 16.389], [8.717, 8.079, 24.67], [8.716, 0.021, 24.728], [6.888, 3.109, 20.592], [3.192, 6.671, 15.382], [5.221, 7.384, 20.837], [10.468, 2.872, 22.719], [8.79, 3.106, 17.207], [10.371, 8.261, 20.531], [3.562, 3.08, 20.593], [0.021, 1.196, 19.506], [5.218, 1.461, 23.198], [3.468, 8.124, 22.714], [1.716, 5.27, 24.724], [5.216, 5.27, 24.726], [1.723, 5.63, 19.224], [1.717, 1.46, 23.201], [8.718, 2.83, 24.674], [4.293, 10.145, 15.779], [6.575, 10.021, 19.849], [8.713, 5.27, 24.727], [6.965, 5.596, 22.911], [3.45, 4.405, 18.915], [6.97, 8.125, 22.713], [1.716, 8.079, 24.668], [6.969, 0.348, 22.911], [1.718, 0.02, 24.726], [3.315, 8.265, 20.562], [10.466, 4.124, 24.303], [3.776, 9.726, 19.177], [8.799, 9.494, 21.009], [8.698, 4.207, 20.952], [8.719, 1.462, 23.202], [10.464, 5.597, 22.913], [2.982, 8.407, 16.629], [4.955, 4.756, 16.735], [3.752, 5.477, 13.78], [7.894, 3.577, 13.556], [10.409, 0.333, 14.408], [9.164, 1.137, 17.356], [10.048, 9.665, 16.587], [1.164, 5.261, 13.906], [9.931, 3.748, 18.847], [10.352, 6.012, 15.942], [10.142, 3.649, 12.59], [1.63, 10.144, 17.488], [5.188, 1.815, 20.989], [5.371, 0.536, 18.08], [10.462, 6.611, 19.251], [3.19, 7.079, 18.869], [7.262, 9.772, 17.457], [1.081, 2.431, 14.493], [2.786, 1.155, 14.074], [7.057, 4.45, 18.947], [5.581, 3.997, 14.287], [1.458, 2.234, 16.638], [9.706, 3.494, 15.457], [5.293, 5.819, 18.726]]}, "structure_after_r2SCAN": {"cell_angstrom": [10.5, 10.5, 30.0], "elements": "O O O O O O Si O O O O O Si Si O O Si O O Si O O Si Si O O O Si O Si Si O O O O O Si O O O Si O O Si Si Si O Si Si Si Si Si O O Si Si O O O O O Si O O Si O O O O O O O Hf O Hf Hf O Hf Hf Hf O Hf O O O O O O O Hf Hf O Hf Hf O O O O Hf O O O Hf O O O O Hf O O O O O Hf O O O Hf Hf Hf O Hf O O O Hf Hf O O O O O O O O O O Hf Hf O O O Hf O Th O Th Th O O Th O O Th O O O Th O O O Th O O O O O Th", "tags": "110111010000111101000011111101010110011010100010111110011111100110000001211121212222122121212111212211212112111221112111122221221122122221211122111111111111111111111111", "positions_angstrom": [[10.033, 6.4, 11.82], [1.343, 5.098, 17.261], [5.738, 10.232, 6.384], [6.709, 0.748, 11.289], [5.264, 1.1, 13.598], [4.892, 2.051, 10.059], [6.43, 6.566, 7.613], [9.807, 8.42, 13.55], [1.25, 0.537, 7.498], [0.655, 1.933, 5.377], [3.642, 8.702, 6.823], [6.142, 5.999, 9.134], [6.272, 7.996, 12.5], [5.064, 6.737, 10.118], [10.044, 1.376, 9.189], [7.778, 1.484, 13.561], [0.728, 7.141, 8.014], [2.263, 1.874, 9.528], [9.621, 7.134, 5.467], [8.644, 1.46, 8.352], [10.139, 5.967, 7.771], [3.02, 0.403, 5.705], [3.954, 0.342, 14.18], [6.997, 8.3, 17.234], [1.209, 9.861, 12.188], [5.434, 7.848, 17.081], [5.563, 7.965, 11.014], [5.466, 3.678, 15.806], [0.461, 9.756, 5.272], [2.754, 9.41, 11.906], [0.999, 1.764, 8.534], [3.934, 5.795, 10.852], [2.16, 6.698, 7.361], [1.256, 7.081, 9.58], [7.743, 7.483, 12.043], [4.944, 6.432, 6.898], [1.363, 0.512, 5.881], [7.55, 2.306, 9.25], [3.726, 9.525, 13.19], [7.773, 0.113, 8.126], [3.68, 1.041, 9.68], [8.379, 9.39, 5.955], [6.598, 9.444, 13.155], [7.14, 9.61, 7.012], [4.124, 10.233, 6.762], [3.674, 7.267, 7.533], [6.768, 3.382, 11.538], [10.28, 2.947, 6.362], [2.359, 6.523, 10.672], [6.634, 0.552, 12.908], [0.47, 9.622, 13.613], [9.047, 7.133, 12.872], [7.033, 3.319, 15.953], [0.056, 8.493, 7.418], [9.87, 8.713, 5.966], [6.493, 2.168, 10.504], [8.687, 5.995, 13.98], [1.695, 5.199, 11.382], [5.46, 6.96, 13.406], [2.794, 3.892, 15.025], [0.604, 7.855, 16.788], [9.252, 5.818, 6.415], [8.962, 2.128, 6.9], [2.628, 7.786, 11.666], [0.379, 5.129, 12.366], [9.746, 4.379, 5.771], [3.961, 7.389, 9.129], [6.796, 8.162, 7.676], [7.65, 5.815, 6.82], [4.055, 0.388, 8.256], [0.745, 3.134, 7.678], [3.367, 10.309, 10.704], [5.05, 6.888, 23.113], [1.459, 9.155, 14.774], [8.415, 0.543, 19.331], [8.616, 5.646, 19.279], [5.05, 3.004, 24.586], [6.964, 8.512, 20.599], [3.3, 4.3, 24.216], [1.734, 0.642, 19.183], [1.55, 3.005, 24.589], [6.801, 9.551, 24.214], [10.3, 0.521, 22.828], [6.8, 3.05, 22.632], [8.508, 7.086, 20.953], [5.052, 8.256, 24.584], [5.05, 0.197, 24.638], [4.629, 2.458, 16.5], [3.298, 3.05, 22.632], [2.763, 3.552, 17.006], [3.3, 9.551, 24.214], [1.625, 7.104, 20.959], [6.798, 4.3, 24.216], [10.261, 3.04, 20.548], [1.409, 9.582, 20.455], [8.684, 5.362, 17.183], [3.3, 0.522, 22.824], [7.251, 7.481, 18.742], [8.548, 6.887, 23.114], [10.304, 8.301, 22.628], [9.573, 9.39, 18.71], [8.409, 1.858, 20.971], [10.3, 9.548, 24.215], [1.749, 1.876, 20.997], [3.301, 5.773, 22.827], [1.407, 4.333, 20.505], [3.174, 2.077, 18.722], [1.55, 6.886, 23.112], [7.002, 2.101, 18.744], [5.042, 4.522, 20.657], [8.27, 7.974, 16.286], [8.55, 8.256, 24.585], [8.55, 0.197, 24.643], [6.733, 3.295, 20.514], [3.014, 6.815, 15.326], [5.057, 7.55, 20.744], [10.301, 3.048, 22.634], [8.67, 3.212, 17.122], [10.203, 8.415, 20.431], [3.398, 3.248, 20.512], [-0.14, 1.343, 19.461], [5.051, 1.637, 23.114], [3.301, 8.3, 22.63], [1.55, 5.446, 24.639], [5.05, 5.446, 24.641], [1.571, 5.794, 19.156], [1.55, 1.637, 23.116], [8.551, 3.006, 24.589], [4.157, 10.331, 15.723], [6.424, 10.19, 19.782], [8.546, 5.446, 24.642], [6.799, 5.773, 22.826], [3.298, 4.589, 18.832], [6.804, 8.301, 22.629], [1.55, 8.255, 24.583], [6.802, 0.525, 22.826], [1.551, 0.196, 24.642], [3.145, 8.442, 20.477], [10.299, 4.3, 24.218], [3.611, 9.918, 19.118], [8.641, 9.654, 20.936], [8.548, 4.385, 20.876], [8.552, 1.638, 23.117], [10.298, 5.773, 22.828], [2.813, 8.584, 16.535], [4.846, 4.937, 16.624], [3.676, 5.611, 13.778], [7.785, 3.686, 13.515], [10.288, 0.455, 14.243], [9.024, 1.252, 17.292], [9.85, 9.79, 16.49], [1.029, 5.38, 13.835], [9.741, 3.867, 18.778], [10.228, 6.104, 15.843], [10.078, 3.73, 12.49], [1.428, 10.27, 17.434], [5.026, 1.973, 20.889], [5.225, 0.734, 18.061], [10.312, 6.766, 19.145], [3.018, 7.262, 18.785], [7.066, 9.935, 17.362], [0.968, 2.54, 14.386], [2.686, 1.284, 13.91], [6.875, 4.659, 18.908], [5.445, 4.075, 14.217], [1.314, 2.354, 16.556], [9.568, 3.581, 15.344], [5.114, 5.998, 18.648]]}, "run_times": ["melt and quench of 2 cells with the learned potential PET-MAD, 64 runs (168 atoms): 2,776 to 5,001 s each on 4 vCPUs (AMD EPYC, Intel Xeon).", "r²SCAN relaxation, 127 runs (168 atoms): 162 to 802 s each on 16 vCPUs (AMD EPYC, Intel Xeon).", "HSE06 single point, 4 runs (168 atoms): 509 to 933 s each on 16 vCPUs (AMD EPYC, Intel Xeon)."]}